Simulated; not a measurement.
{"formula": "Na2Li2TiSe4", "space_group": "I-42m", "property": "Bader charges", "method": {"name": "r²SCAN+rVV10, with Bader's analysis of the density", "program": "our DFT code", "known_error": "In our tests on over 100 crystals, our DFT code's and VASP's mean charges of an element differed by 0.01 e in the median, and by about 0.3 e at most, in perchlorates, where our DFT code's match a calculation with all the electrons."}, "notes": ["A Bader charge is not an oxidation state: in a salt it's usually smaller, and in an alloy it also counts how the atoms share the space.", "Our own script averages the atoms' charges, and gives any maximum of the density on a bond between two like atoms of a non-metal or metalloid to those atoms.", "The remaining notes are on the crystal's structure and ground state.", "The gap in r²SCAN+rVV10 is typically 20 to 30% too narrow, by our tests."], "structure": {"cell": {"a": 6.272, "c": 12.434}, "sites": [["Na", "4e", 0, 0, 0.2815], ["Li", "4c", 0, 0.5, 0], ["Ti", "2a", 0, 0, 0], ["Se", "8i", 0.2214, 0.2214, 0.1072]], "relaxed_in": "r²SCAN+rVV10", "starting_structure": "a calculated one, made by putting other elements into a structure from the Materials Project or the Crystallography Open Database and relaxing it with the learned potential PET-OMat"}, "values": {"mean_charges_e": {"Na": 0.86, "Li": 0.88, "Ti": 1.67, "Se": -1.29}, "mean_basin_volumes_Å3": {"Na": 11.0, "Li": 3.9, "Ti": 10.9, "Se": 50.6}}, "ground_state": {"method": "r²SCAN+rVV10", "program": "our DFT code", "energy_above_hull_meV_per_atom": 45, "magnetic_order": "none"}, "run_times": {"this_property": ["Our DFT code, r²SCAN+rVV10 single point with Bader charges (9 atoms, 147 k-points): 32 s on 4 vCPUs (Intel Xeon)."]}}